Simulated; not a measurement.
{"material": "amorphous Nb₀.₉In₀.₁O₂.₄ on 4H-SiC", "family": "amorphous insulators on GaN and silicon carbide", "design": {"channel": "4H-SiC", "host": "Nb", "guest": "In", "share": 0.1, "nitrogen": 0}, "what": "one periodic stack of amorphous Nb₀.₉In₀.₁O₂.₄ and 4H-SiC(0001), with two interfaces", "formula": "In3Nb25C120H24O79Si120", "method": "Quenched from the melt with the learned potential PET-MAD, and partly relaxed in r²SCAN with the channel's inner planes held. The barriers use this stack's line-up, HSE06 edges for the channel, and dielectric-dependent PBE0 edges for the vibrating glass. The channel is two mirrored halves, whose backs are capped with hydrogen and face each other across a gap.", "check_against_measurements": {"summary": "Barriers for holes were compared with 18 photoemission values from three groups, mostly of simple oxides on GaN. A change of insulator within one group's values was 0.63 eV off, against 1.03 eV for predicting no change, but among the metal oxides alone it was hardly better than predicting no change. Barriers for electrons failed the same check (1.6 eV off, no better than no change), and oxynitrides, the interface's own dipole and the other properties are unchecked.", "properties": {"barrier for holes": {"bar": "missed, with an error in a change of 0.63 eV, where 0.5 was allowed and predicting no change gives 1.03", "least_change_taken_as_resolved": "0.65 eV"}}, "failed": {"barrier for electrons": "an error in a change of 1.63 eV, against a bar of 0.50 and 1.60 for predicting no change"}}, "known_limit": "Against 12 measured cases on GaN and SiC, ten of this method's conduction edges were within about 0.8 eV, as often high as low. MgO's was about 3 eV too low, and that of an oxide of Al and Ti 1.5 eV too high. So a change in the barrier for electrons between insulators was no better than predicting none.", "caveats": ["By our own rule, a cell is partly crystallised if its cations' strongest Bragg peak is over half a perfect crystal's. Glassy ones have 0.15 to 0.4 of it, and some lie between.", "The hybrid's gaps of these glasses can miss those of real films by about 2 eV either way. Silica's is 9.9 eV against a measured 8.9 (Afanas'ev and Stesmans, 2000), and MgO's barriers on GaN are 2.3 eV for holes and 0.1 for electrons, against a measured 1.2 and 2.8 (Supardan and colleagues, 2019)."], "quench_ps": 13.8, "partly_crystallised": false, "strongest_bragg_peak_of_the_cations": 0.438, "barriers_ev": {"electrons": -0.359, "holes": 2.454}, "r2scan_gap_at_one_k_point_ev": 1.97, "largest_force_left_ev_angstrom": 0.123, "structure_from_learned_potential": {"lattice_angstrom": [[9.228, 5.328, 0.0], [-9.228, 5.328, 0.0], [0.0, 0.0, 47.628]], "sites_fractional": [["Si", 0.9996, 0.5002, 0.5746], ["Si", 0.164, 0.8341, 0.576], ["Si", 0.9993, 0.0016, 0.5782], ["Si", 0.1642, 0.3352, 0.5753], ["Si", 0.3352, 0.6713, 0.5751], ["Si", 0.3337, 0.1694, 0.574], ["Si", 0.5025, 0.503, 0.5753], ["Si", 0.6647, 0.8322, 0.5755], ["Si", 0.5019, 0.0009, 0.575], ["Si", 0.6645, 0.3316, 0.5749], ["Si", 0.8315, 0.6676, 0.5756], ["Si", 0.8323, 0.1705, 0.575], ["C", 0.1664, 0.6682, 0.5621], ["C", 0.3334, 0.0008, 0.5627], ["C", 0.1647, 0.1673, 0.5629], ["C", 0.3336, 0.5017, 0.563], ["C", 0.501, 0.835, 0.5616], ["C", 0.5003, 0.3356, 0.5618], ["C", 0.667, 0.6684, 0.5615], ["C", 0.8331, 0.0016, 0.5637], ["C", 0.6658, 0.167, 0.5613], ["C", 0.8321, 0.5006, 0.5627], ["C", 0.9983, 0.8357, 0.563], ["C", 0.999, 0.3342, 0.5613], ["Si", 0.1666, 0.667, 0.5226], ["Si", 0.3333, 0.9998, 0.5227], ["Si", 0.1656, 0.1663, 0.5229], ["Si", 0.3333, 0.5003, 0.5229], ["Si", 0.5003, 0.8336, 0.5224], ["Si", 0.5002, 0.3339, 0.5224], ["Si", 0.6668, 0.6671, 0.5224], ["Si", 0.8335, 0.0001, 0.5233], ["Si", 0.6665, 0.1666, 0.5222], ["Si", 0.8331, 0.5002, 0.5228], ["Si", 0.9995, 0.834, 0.5231], ["Si", 0.9997, 0.3334, 0.5223], ["C", 0.1667, 0.5, 0.5094], ["C", 0.3333, 0.8333, 0.5094], ["C", 0.1667, 1.0, 0.5094], ["C", 0.3333, 0.3333, 0.5094], ["C", 0.5, 0.6667, 0.5094], ["C", 0.5, 0.1667, 0.5094], ["C", 0.6667, 0.5, 0.5094], ["C", 0.8333, 0.8333, 0.5094], ["C", 0.6667, 1.0, 0.5094], ["C", 0.8333, 0.3333, 0.5094], ["C", 0.0, 0.6667, 0.5094], ["C", 0.0, 0.1667, 0.5094], ["Si", 0.1667, 0.5, 0.4697], ["Si", 0.3333, 0.8333, 0.4697], ["Si", 0.1667, 1.0, 0.4697], ["Si", 0.3333, 0.3333, 0.4697], ["Si", 0.5, 0.6667, 0.4697], ["Si", 0.5, 0.1667, 0.4697], ["Si", 0.6667, 0.5, 0.4697], ["Si", 0.8333, 0.8333, 0.4697], ["Si", 0.6667, 1.0, 0.4697], ["Si", 0.8333, 0.3333, 0.4697], ["Si", 0.0, 0.6667, 0.4697], ["Si", 0.0, 0.1667, 0.4697], ["C", 0.1667, 0.6667, 0.4564], ["C", 0.3333, 0.0, 0.4564], ["C", 0.1667, 0.1667, 0.4564], ["C", 0.3333, 0.5, 0.4564], ["C", 0.5, 0.8333, 0.4564], ["C", 0.5, 0.3333, 0.4564], ["C", 0.6667, 0.6667, 0.4564], ["C", 0.8333, 0.0, 0.4564], ["C", 0.6667, 0.1667, 0.4564], ["C", 0.8333, 0.5, 0.4564], ["C", 0.0, 0.8333, 0.4564], ["C", 0.0, 0.3333, 0.4564], ["Si", 0.1667, 0.6667, 0.4168], ["Si", 0.3333, 0.0, 0.4168], ["Si", 0.1667, 0.1667, 0.4168], ["Si", 0.3333, 0.5, 0.4168], ["Si", 0.5, 0.8333, 0.4168], ["Si", 0.5, 0.3333, 0.4168], ["Si", 0.6667, 0.6667, 0.4168], ["Si", 0.8333, 0.0, 0.4168], ["Si", 0.6667, 0.1667, 0.4168], ["Si", 0.8333, 0.5, 0.4168], ["Si", 0.0, 0.8333, 0.4168], ["Si", 0.0, 0.3333, 0.4168], ["C", 1.0, 0.5, 0.4037], ["C", 0.1667, 0.8333, 0.4037], ["C", 0.0, 0.0, 0.4037], ["C", 0.1667, 0.3333, 0.4037], ["C", 0.3333, 0.6667, 0.4037], ["C", 0.3333, 0.1667, 0.4037], ["C", 0.5, 0.5, 0.4037], ["C", 0.6667, 0.8333, 0.4037], ["C", 0.5, 1.0, 0.4037], ["C", 0.6667, 0.3333, 0.4037], ["C", 0.8333, 0.6667, 0.4037], ["C", 0.8333, 0.1667, 0.4037], ["Si", 1.0, 0.5, 0.3639], ["Si", 0.1667, 0.8333, 0.3639], ["Si", 0.0, 0.0, 0.3639], ["Si", 0.1667, 0.3333, 0.3639], ["Si", 0.3333, 0.6667, 0.3639], ["Si", 0.3333, 0.1667, 0.3639], ["Si", 0.5, 0.5, 0.3639], ["Si", 0.6667, 0.8333, 0.3639], ["Si", 0.5, 1.0, 0.3639], ["Si", 0.6667, 0.3333, 0.3639], ["Si", 0.8333, 0.6667, 0.3639], ["Si", 0.8333, 0.1667, 0.3639], ["C", 0.1667, 0.6667, 0.3507], ["C", 0.3333, 0.0, 0.3507], ["C", 0.1667, 0.1667, 0.3507], ["C", 0.3333, 0.5, 0.3507], ["C", 0.5, 0.8333, 0.3507], ["C", 0.5, 0.3333, 0.3507], ["C", 0.6667, 0.6667, 0.3507], ["C", 0.8333, 0.0, 0.3507], ["C", 0.6667, 0.1667, 0.3507], ["C", 0.8333, 0.5, 0.3507], ["C", 0.0, 0.8333, 0.3507], ["C", 0.0, 0.3333, 0.3507], ["H", 0.1667, 0.6667, 0.3282], ["H", 0.3333, 0.0, 0.3282], ["H", 0.1667, 0.1667, 0.3282], ["H", 0.3333, 0.5, 0.3282], ["H", 0.5, 0.8333, 0.3282], ["H", 0.5, 0.3333, 0.3282], ["H", 0.6667, 0.6667, 0.3282], ["H", 0.8333, 0.0, 0.3282], ["H", 0.6667, 0.1667, 0.3282], ["H", 0.8333, 0.5, 0.3282], ["H", 0.0, 0.8333, 0.3282], ["H", 0.0, 0.3333, 0.3282], ["Si", 0.0028, 0.502, 0.9994], ["Si", 0.1665, 0.8342, 0.0016], ["Si", 0.0012, 0.001, 0.9994], ["Si", 0.1725, 0.3362, 0.9986], ["Si", 0.3325, 0.6658, 0.0004], ["Si", 0.3354, 0.1707, 0.0008], ["Si", 0.5019, 0.5004, 0.002], ["Si", 0.6658, 0.8342, 0.9992], ["Si", 0.497, 0.9994, 0.0003], ["Si", 0.6601, 0.3278, 0.999], ["Si", 0.835, 0.6689, 0.0003], ["Si", 0.8322, 0.1676, 0.9983], ["C", 0.1667, 0.6667, 0.0138], ["C", 0.3324, 0.0018, 0.0136], ["C", 0.1676, 0.169, 0.0127], ["C", 0.3344, 0.5012, 0.0138], ["C", 0.4985, 0.8332, 0.0127], ["C", 0.5009, 0.3341, 0.0146], ["C", 0.669, 0.6687, 0.0132], ["C", 0.8335, 0.002, 0.0125], ["C", 0.6661, 0.1654, 0.0129], ["C", 0.8322, 0.4981, 0.0115], ["C", 0.9998, 0.8339, 0.014], ["C", 0.0025, 0.3345, 0.0115], ["Si", 0.1665, 0.6663, 0.0531], ["Si", 0.3332, 0.0005, 0.053], ["Si", 0.1667, 0.1674, 0.0525], ["Si", 0.333, 0.4999, 0.053], ["Si", 0.4999, 0.8334, 0.0526], ["Si", 0.5004, 0.3333, 0.0534], ["Si", 0.6676, 0.6674, 0.0528], ["Si", 0.8333, 0.0007, 0.0522], ["Si", 0.6668, 0.1664, 0.0525], ["Si", 0.833, 0.4994, 0.0522], ["Si", 0.9997, 0.8335, 0.0531], ["Si", 0.0005, 0.3333, 0.052], ["C", 0.1667, 0.5, 0.066], ["C", 0.3333, 0.8333, 0.066], ["C", 0.1667, 1.0, 0.066], ["C", 0.3333, 0.3333, 0.066], ["C", 0.5, 0.6667, 0.066], ["C", 0.5, 0.1667, 0.066], ["C", 0.6667, 0.5, 0.066], ["C", 0.8333, 0.8333, 0.066], ["C", 0.6667, 1.0, 0.066], ["C", 0.8333, 0.3333, 0.066], ["C", 0.0, 0.6667, 0.066], ["C", 0.0, 0.1667, 0.066], ["Si", 0.1667, 0.5, 0.1057], ["Si", 0.3333, 0.8333, 0.1057], ["Si", 0.1667, 1.0, 0.1057], ["Si", 0.3333, 0.3333, 0.1057], ["Si", 0.5, 0.6667, 0.1057], ["Si", 0.5, 0.1667, 0.1057], ["Si", 0.6667, 0.5, 0.1057], ["Si", 0.8333, 0.8333, 0.1057], ["Si", 0.6667, 1.0, 0.1057], ["Si", 0.8333, 0.3333, 0.1057], ["Si", 0.0, 0.6667, 0.1057], ["Si", 0.0, 0.1667, 0.1057], ["C", 0.1667, 0.6667, 0.119], ["C", 0.3333, 0.0, 0.119], ["C", 0.1667, 0.1667, 0.119], ["C", 0.3333, 0.5, 0.119], ["C", 0.5, 0.8333, 0.119], ["C", 0.5, 0.3333, 0.119], ["C", 0.6667, 0.6667, 0.119], ["C", 0.8333, 0.0, 0.119], ["C", 0.6667, 0.1667, 0.119], ["C", 0.8333, 0.5, 0.119], ["C", 0.0, 0.8333, 0.119], ["C", 0.0, 0.3333, 0.119], ["Si", 0.1667, 0.6667, 0.1586], ["Si", 0.3333, 0.0, 0.1586], ["Si", 0.1667, 0.1667, 0.1586], ["Si", 0.3333, 0.5, 0.1586], ["Si", 0.5, 0.8333, 0.1586], ["Si", 0.5, 0.3333, 0.1586], ["Si", 0.6667, 0.6667, 0.1586], ["Si", 0.8333, 0.0, 0.1586], ["Si", 0.6667, 0.1667, 0.1586], ["Si", 0.8333, 0.5, 0.1586], ["Si", 0.0, 0.8333, 0.1586], ["Si", 0.0, 0.3333, 0.1586], ["C", 1.0, 0.5, 0.1717], ["C", 0.1667, 0.8333, 0.1717], ["C", 0.0, 0.0, 0.1717], ["C", 0.1667, 0.3333, 0.1717], ["C", 0.3333, 0.6667, 0.1717], ["C", 0.3333, 0.1667, 0.1717], ["C", 0.5, 0.5, 0.1717], ["C", 0.6667, 0.8333, 0.1717], ["C", 0.5, 1.0, 0.1717], ["C", 0.6667, 0.3333, 0.1717], ["C", 0.8333, 0.6667, 0.1717], ["C", 0.8333, 0.1667, 0.1717], ["Si", 1.0, 0.5, 0.2115], ["Si", 0.1667, 0.8333, 0.2115], ["Si", 0.0, 0.0, 0.2115], ["Si", 0.1667, 0.3333, 0.2115], ["Si", 0.3333, 0.6667, 0.2115], ["Si", 0.3333, 0.1667, 0.2115], ["Si", 0.5, 0.5, 0.2115], ["Si", 0.6667, 0.8333, 0.2115], ["Si", 0.5, 1.0, 0.2115], ["Si", 0.6667, 0.3333, 0.2115], ["Si", 0.8333, 0.6667, 0.2115], ["Si", 0.8333, 0.1667, 0.2115], ["C", 0.1667, 0.6667, 0.2247], ["C", 0.3333, 0.0, 0.2247], ["C", 0.1667, 0.1667, 0.2247], ["C", 0.3333, 0.5, 0.2247], ["C", 0.5, 0.8333, 0.2247], ["C", 0.5, 0.3333, 0.2247], ["C", 0.6667, 0.6667, 0.2247], ["C", 0.8333, 0.0, 0.2247], ["C", 0.6667, 0.1667, 0.2247], ["C", 0.8333, 0.5, 0.2247], ["C", 0.0, 0.8333, 0.2247], ["C", 0.0, 0.3333, 0.2247], ["H", 0.1667, 0.6667, 0.2472], ["H", 0.3333, 0.0, 0.2472], ["H", 0.1667, 0.1667, 0.2472], ["H", 0.3333, 0.5, 0.2472], ["H", 0.5, 0.8333, 0.2472], ["H", 0.5, 0.3333, 0.2472], ["H", 0.6667, 0.6667, 0.2472], ["H", 0.8333, 0.0, 0.2472], ["H", 0.6667, 0.1667, 0.2472], ["H", 0.8333, 0.5, 0.2472], ["H", 0.0, 0.8333, 0.2472], ["H", 0.0, 0.3333, 0.2472], ["O", 0.8303, 0.1798, 0.9639], ["O", 0.5118, 0.6783, 0.6549], ["O", 0.4975, 0.49, 0.968], ["O", 0.7261, 0.3161, 0.7443], ["O", 0.737, 0.6175, 0.7389], ["O", 0.1427, 0.2362, 0.7465], ["O", 0.3159, 0.6492, 0.966], ["Nb", 0.2096, 0.4607, 0.7418], ["In", 0.8322, 0.8744, 0.941], ["O", 0.6549, 0.3105, 0.6089], ["Nb", 0.1283, 0.939, 0.8227], ["O", 0.9116, 0.4126, 0.8025], ["Nb", 0.667, 0.6493, 0.6357], ["O", 0.0064, 0.9976, 0.9659], ["O", 0.6054, 0.5067, 0.8594], ["O", 0.8752, 0.0518, 0.9179], ["O", 0.2628, 0.461, 0.7046], ["O", 0.1256, 0.5048, 0.6573], ["O", 0.219, 0.6012, 0.8064], ["O", 0.8155, 0.663, 0.61], ["O", 0.8969, 0.6783, 0.8656], ["Nb", 0.9911, 0.0009, 0.6549], ["O", 0.5438, 0.9609, 0.8511], ["Nb", 0.9562, 0.0556, 0.7308], ["O", 0.3496, 0.1868, 0.9665], ["O", 0.1554, 0.6522, 0.9166], ["O", 0.5471, 0.6692, 0.7103], ["O", 0.4486, 0.0057, 0.9079], ["Nb", 0.5011, 0.8369, 0.6392], ["O", 0.1808, 0.0145, 0.6558], ["Nb", 0.6989, 0.7664, 0.7369], ["O", 0.0386, 0.9862, 0.8461], ["O", 0.3467, 0.8235, 0.6575], ["O", 0.3111, 0.662, 0.7515], ["O", 0.57, 0.2099, 0.851], ["O", 0.1464, 0.3371, 0.6094], ["O", 0.1963, 0.8509, 0.8561], ["Nb", 0.3892, 0.3661, 0.9382], ["O", 0.6498, 0.8155, 0.61], ["Nb", 0.8311, 0.2813, 0.7693], ["Nb", 0.8517, 0.2036, 0.923], ["O", 0.1572, 0.8338, 0.6098], ["O", 0.4085, 0.2247, 0.7642], ["O", 0.0295, 0.7365, 0.8092], ["O", 0.3364, 0.3156, 0.8176], ["O", 0.8636, 0.5512, 0.9137], ["O", 0.0304, 0.3638, 0.9189], ["O", 0.5972, 0.7632, 0.7684], ["O", 0.6271, 0.4738, 0.7951], ["O", 0.5213, 0.5132, 0.6094], ["O", 0.5196, 0.0027, 0.6094], ["Nb", 0.5197, 0.4803, 0.8237], ["O", 0.3416, 0.0545, 0.8164], ["O", 0.8533, 0.6802, 0.9651], ["O", 0.0244, 0.419, 0.75], ["Nb", 0.3499, 0.183, 0.647], ["O", 0.7912, 0.1709, 0.8819], ["In", 0.1648, 0.6831, 0.6337], ["Nb", 0.5962, 0.1069, 0.8795], ["O", 0.4808, 0.3867, 0.714], ["O", 0.4796, 0.003, 0.9661], ["O", 0.8254, 0.8241, 0.6566], ["O", 0.8328, 0.3199, 0.6548], ["O", 0.333, 0.332, 0.661], ["O", 0.3213, 0.4778, 0.9176], ["O", 0.7482, 0.7513, 0.9053], ["Nb", 0.4514, 0.4945, 0.6894], ["O", 0.1546, 0.8189, 0.9673], ["O", 0.447, 0.8783, 0.7973], ["O", 0.0579, 0.8259, 0.9143], ["O", 0.0582, 0.5518, 0.8588], ["O", 0.8629, 0.1364, 0.7577], ["Nb", 0.0144, 0.343, 0.6369], ["O", 0.3791, 0.2081, 0.9179], ["O", 0.5143, 0.1802, 0.6591], ["O", 0.6315, 0.3021, 0.9654], ["Nb", 0.4115, 0.6987, 0.7868], ["O", 0.8326, 0.1916, 0.6093], ["Nb", 0.6701, 0.1854, 0.6371], ["Nb", 0.0694, 0.7167, 0.8804], ["O", 0.6238, 0.5218, 0.6645], ["O", 0.3443, 0.6932, 0.6092], ["Nb", 0.7221, 0.5813, 0.8936], ["O", 0.3317, 0.4556, 0.7722], ["Nb", 0.0498, 0.5774, 0.8201], ["O", 0.6505, 0.0111, 0.6543], ["O", 0.1974, 0.3535, 0.9638], ["O", 0.6677, 0.1677, 0.7956], ["Nb", 0.0096, 0.6865, 0.9421], ["O", 0.9869, 0.1758, 0.6557], ["O", 0.0193, 0.519, 0.9643], ["O", 0.1211, 0.0531, 0.7906], ["O", 0.673, 0.2289, 0.9187], ["In", 0.6019, 0.4098, 0.7513], ["Nb", 0.2641, 0.2388, 0.7796], ["Nb", 0.4908, 0.1408, 0.9392], ["O", 0.7665, 0.9492, 0.7161], ["Nb", 0.1962, 0.5214, 0.9369], ["O", 0.0312, 0.0416, 0.6956], ["Nb", 0.5151, 0.057, 0.8198], ["O", 0.4871, 0.6335, 0.8178], ["O", 0.9166, 0.8946, 0.7496], ["O", 0.0061, 0.4977, 0.609], ["O", 0.3394, 0.1805, 0.6084], ["O", 0.9995, 0.006, 0.6127], ["O", 0.66, 0.8286, 0.9657], ["O", 0.5664, 0.4675, 0.9177]]}, "structure_after_r2scan": {"lattice_angstrom": [[9.228, 5.328, 0.0], [-9.228, 5.328, 0.0], [0.0, 0.0, 47.628]], "sites_fractional": [["Si", 0.9999, 0.4992, 0.5748], ["Si", 0.1644, 0.833, 0.576], ["Si", 0.9993, 0.0003, 0.5775], ["Si", 0.1643, 0.334, 0.5752], ["Si", 0.3352, 0.6704, 0.575], ["Si", 0.3335, 0.1678, 0.5742], ["Si", 0.5018, 0.5011, 0.5749], ["Si", 0.6643, 0.8304, 0.5753], ["Si", 0.5026, 0.9997, 0.5749], ["Si", 0.6644, 0.3298, 0.575], ["Si", 0.8318, 0.6663, 0.5752], ["Si", 0.8328, 0.1697, 0.5748], ["C", 0.1665, 0.6672, 0.5622], ["C", 0.3337, 0.9998, 0.5629], ["C", 0.1651, 0.1664, 0.5629], ["C", 0.3335, 0.5008, 0.563], ["C", 0.501, 0.8338, 0.5615], ["C", 0.5001, 0.3339, 0.562], ["C", 0.6669, 0.667, 0.5614], ["C", 0.8329, 0.0003, 0.5637], ["C", 0.6662, 0.166, 0.5613], ["C", 0.8322, 0.4992, 0.5628], ["C", 0.9987, 0.8345, 0.5629], ["C", 0.9994, 0.3335, 0.5613], ["Si", 0.1666, 0.6667, 0.5227], ["Si", 0.3334, 0.9996, 0.5228], ["Si", 0.1657, 0.1662, 0.5229], ["Si", 0.3333, 0.5001, 0.5228], ["Si", 0.5003, 0.8334, 0.5223], ["Si", 0.5002, 0.3336, 0.5224], ["Si", 0.6667, 0.6668, 0.5223], ["Si", 0.8333, 0.9998, 0.5231], ["Si", 0.6666, 0.1664, 0.5222], ["Si", 0.833, 0.4997, 0.5227], ["Si", 0.9996, 0.8338, 0.523], ["Si", 0.9998, 0.3333, 0.5222], ["C", 0.1667, 0.5, 0.5094], ["C", 0.3333, 0.8333, 0.5094], ["C", 0.1667, 1.0, 0.5094], ["C", 0.3333, 0.3333, 0.5094], ["C", 0.5, 0.6667, 0.5094], ["C", 0.5, 0.1667, 0.5094], ["C", 0.6667, 0.5, 0.5094], ["C", 0.8333, 0.8333, 0.5094], ["C", 0.6667, 1.0, 0.5094], ["C", 0.8333, 0.3333, 0.5094], ["C", 0.0, 0.6667, 0.5094], ["C", 0.0, 0.1667, 0.5094], ["Si", 0.1667, 0.5, 0.4697], ["Si", 0.3333, 0.8333, 0.4697], ["Si", 0.1667, 1.0, 0.4697], ["Si", 0.3333, 0.3333, 0.4697], ["Si", 0.5, 0.6667, 0.4697], ["Si", 0.5, 0.1667, 0.4697], ["Si", 0.6667, 0.5, 0.4697], ["Si", 0.8333, 0.8333, 0.4697], ["Si", 0.6667, 1.0, 0.4697], ["Si", 0.8333, 0.3333, 0.4697], ["Si", 0.0, 0.6667, 0.4697], ["Si", 0.0, 0.1667, 0.4697], ["C", 0.1667, 0.6667, 0.4564], ["C", 0.3333, 0.0, 0.4564], ["C", 0.1667, 0.1667, 0.4564], ["C", 0.3333, 0.5, 0.4564], ["C", 0.5, 0.8333, 0.4564], ["C", 0.5, 0.3333, 0.4564], ["C", 0.6667, 0.6667, 0.4564], ["C", 0.8333, 0.0, 0.4564], ["C", 0.6667, 0.1667, 0.4564], ["C", 0.8333, 0.5, 0.4564], ["C", 0.0, 0.8333, 0.4564], ["C", 0.0, 0.3333, 0.4564], ["Si", 0.1667, 0.6667, 0.4168], ["Si", 0.3333, 0.0, 0.4168], ["Si", 0.1667, 0.1667, 0.4168], ["Si", 0.3333, 0.5, 0.4168], ["Si", 0.5, 0.8333, 0.4168], ["Si", 0.5, 0.3333, 0.4168], ["Si", 0.6667, 0.6667, 0.4168], ["Si", 0.8333, 0.0, 0.4168], ["Si", 0.6667, 0.1667, 0.4168], ["Si", 0.8333, 0.5, 0.4168], ["Si", 0.0, 0.8333, 0.4168], ["Si", 0.0, 0.3333, 0.4168], ["C", 1.0, 0.5, 0.4037], ["C", 0.1667, 0.8333, 0.4037], ["C", 0.0, 0.0, 0.4037], ["C", 0.1667, 0.3333, 0.4037], ["C", 0.3333, 0.6667, 0.4037], ["C", 0.3333, 0.1667, 0.4037], ["C", 0.5, 0.5, 0.4037], ["C", 0.6667, 0.8333, 0.4037], ["C", 0.5, 1.0, 0.4037], ["C", 0.6667, 0.3333, 0.4037], ["C", 0.8333, 0.6667, 0.4037], ["C", 0.8333, 0.1667, 0.4037], ["Si", 1.0, 0.5, 0.3639], ["Si", 0.1667, 0.8333, 0.3639], ["Si", 0.0, 0.0, 0.3639], ["Si", 0.1667, 0.3333, 0.3639], ["Si", 0.3333, 0.6667, 0.3639], ["Si", 0.3333, 0.1667, 0.3639], ["Si", 0.5, 0.5, 0.3639], ["Si", 0.6667, 0.8333, 0.3639], ["Si", 0.5, 1.0, 0.3639], ["Si", 0.6667, 0.3333, 0.3639], ["Si", 0.8333, 0.6667, 0.3639], ["Si", 0.8333, 0.1667, 0.3639], ["C", 0.1667, 0.6667, 0.3507], ["C", 0.3333, 0.0, 0.3507], ["C", 0.1667, 0.1667, 0.3507], ["C", 0.3333, 0.5, 0.3507], ["C", 0.5, 0.8333, 0.3507], ["C", 0.5, 0.3333, 0.3507], ["C", 0.6667, 0.6667, 0.3507], ["C", 0.8333, 0.0, 0.3507], ["C", 0.6667, 0.1667, 0.3507], ["C", 0.8333, 0.5, 0.3507], ["C", 0.0, 0.8333, 0.3507], ["C", 0.0, 0.3333, 0.3507], ["H", 0.1667, 0.6667, 0.3282], ["H", 0.3333, 0.0, 0.3282], ["H", 0.1667, 0.1667, 0.3282], ["H", 0.3333, 0.5, 0.3282], ["H", 0.5, 0.8333, 0.3282], ["H", 0.5, 0.3333, 0.3282], ["H", 0.6667, 0.6667, 0.3282], ["H", 0.8333, 0.0, 0.3282], ["H", 0.6667, 0.1667, 0.3282], ["H", 0.8333, 0.5, 0.3282], ["H", 0.0, 0.8333, 0.3282], ["H", 0.0, 0.3333, 0.3282], ["Si", 0.0025, 0.5011, 0.9997], ["Si", 0.1666, 0.8334, 0.0022], ["Si", 0.0012, 0.9987, 0.9999], ["Si", 0.1707, 0.3341, 0.9991], ["Si", 0.3324, 0.6645, 0.0004], ["Si", 0.3348, 0.1695, 0.0012], ["Si", 0.5007, 0.4988, 0.002], ["Si", 0.6664, 0.8337, 0.9989], ["Si", 0.497, 0.9984, 0.0007], ["Si", 0.6605, 0.3269, 0.9992], ["Si", 0.8355, 0.6675, 0.0003], ["Si", 0.8314, 0.165, 0.9986], ["C", 0.1671, 0.666, 0.0139], ["C", 0.3325, 0.001, 0.0137], ["C", 0.1671, 0.1676, 0.0129], ["C", 0.3338, 0.4999, 0.0138], ["C", 0.4988, 0.8321, 0.0125], ["C", 0.5012, 0.3334, 0.0145], ["C", 0.6686, 0.6674, 0.0127], ["C", 0.8336, 0.0005, 0.0126], ["C", 0.666, 0.1644, 0.0129], ["C", 0.8319, 0.4969, 0.0115], ["C", 0.9997, 0.8321, 0.0142], ["C", 0.0012, 0.333, 0.0114], ["Si", 0.1666, 0.6662, 0.0532], ["Si", 0.3331, 0.0004, 0.0532], ["Si", 0.1666, 0.1671, 0.0527], ["Si", 0.333, 0.4997, 0.0531], ["Si", 0.4999, 0.8331, 0.0525], ["Si", 0.5004, 0.3332, 0.0533], ["Si", 0.6675, 0.6671, 0.0527], ["Si", 0.8332, 0.0002, 0.0523], ["Si", 0.6666, 0.1661, 0.0526], ["Si", 0.8327, 0.4991, 0.0523], ["Si", 0.9995, 0.833, 0.0532], ["Si", 0.0003, 0.333, 0.0522], ["C", 0.1667, 0.5, 0.066], ["C", 0.3333, 0.8333, 0.066], ["C", 0.1667, 1.0, 0.066], ["C", 0.3333, 0.3333, 0.066], ["C", 0.5, 0.6667, 0.066], ["C", 0.5, 0.1667, 0.066], ["C", 0.6667, 0.5, 0.066], ["C", 0.8333, 0.8333, 0.066], ["C", 0.6667, 1.0, 0.066], ["C", 0.8333, 0.3333, 0.066], ["C", 0.0, 0.6667, 0.066], ["C", 0.0, 0.1667, 0.066], ["Si", 0.1667, 0.5, 0.1057], ["Si", 0.3333, 0.8333, 0.1057], ["Si", 0.1667, 1.0, 0.1057], ["Si", 0.3333, 0.3333, 0.1057], ["Si", 0.5, 0.6667, 0.1057], ["Si", 0.5, 0.1667, 0.1057], ["Si", 0.6667, 0.5, 0.1057], ["Si", 0.8333, 0.8333, 0.1057], ["Si", 0.6667, 1.0, 0.1057], ["Si", 0.8333, 0.3333, 0.1057], ["Si", 0.0, 0.6667, 0.1057], ["Si", 0.0, 0.1667, 0.1057], ["C", 0.1667, 0.6667, 0.119], ["C", 0.3333, 0.0, 0.119], ["C", 0.1667, 0.1667, 0.119], ["C", 0.3333, 0.5, 0.119], ["C", 0.5, 0.8333, 0.119], ["C", 0.5, 0.3333, 0.119], ["C", 0.6667, 0.6667, 0.119], ["C", 0.8333, 0.0, 0.119], ["C", 0.6667, 0.1667, 0.119], ["C", 0.8333, 0.5, 0.119], ["C", 0.0, 0.8333, 0.119], ["C", 0.0, 0.3333, 0.119], ["Si", 0.1667, 0.6667, 0.1586], ["Si", 0.3333, 0.0, 0.1586], ["Si", 0.1667, 0.1667, 0.1586], ["Si", 0.3333, 0.5, 0.1586], ["Si", 0.5, 0.8333, 0.1586], ["Si", 0.5, 0.3333, 0.1586], ["Si", 0.6667, 0.6667, 0.1586], ["Si", 0.8333, 0.0, 0.1586], ["Si", 0.6667, 0.1667, 0.1586], ["Si", 0.8333, 0.5, 0.1586], ["Si", 0.0, 0.8333, 0.1586], ["Si", 0.0, 0.3333, 0.1586], ["C", 1.0, 0.5, 0.1717], ["C", 0.1667, 0.8333, 0.1717], ["C", 0.0, 0.0, 0.1717], ["C", 0.1667, 0.3333, 0.1717], ["C", 0.3333, 0.6667, 0.1717], ["C", 0.3333, 0.1667, 0.1717], ["C", 0.5, 0.5, 0.1717], ["C", 0.6667, 0.8333, 0.1717], ["C", 0.5, 1.0, 0.1717], ["C", 0.6667, 0.3333, 0.1717], ["C", 0.8333, 0.6667, 0.1717], ["C", 0.8333, 0.1667, 0.1717], ["Si", 1.0, 0.5, 0.2115], ["Si", 0.1667, 0.8333, 0.2115], ["Si", 0.0, 0.0, 0.2115], ["Si", 0.1667, 0.3333, 0.2115], ["Si", 0.3333, 0.6667, 0.2115], ["Si", 0.3333, 0.1667, 0.2115], ["Si", 0.5, 0.5, 0.2115], ["Si", 0.6667, 0.8333, 0.2115], ["Si", 0.5, 1.0, 0.2115], ["Si", 0.6667, 0.3333, 0.2115], ["Si", 0.8333, 0.6667, 0.2115], ["Si", 0.8333, 0.1667, 0.2115], ["C", 0.1667, 0.6667, 0.2247], ["C", 0.3333, 0.0, 0.2247], ["C", 0.1667, 0.1667, 0.2247], ["C", 0.3333, 0.5, 0.2247], ["C", 0.5, 0.8333, 0.2247], ["C", 0.5, 0.3333, 0.2247], ["C", 0.6667, 0.6667, 0.2247], ["C", 0.8333, 0.0, 0.2247], ["C", 0.6667, 0.1667, 0.2247], ["C", 0.8333, 0.5, 0.2247], ["C", 0.0, 0.8333, 0.2247], ["C", 0.0, 0.3333, 0.2247], ["H", 0.1667, 0.6667, 0.2472], ["H", 0.3333, 0.0, 0.2472], ["H", 0.1667, 0.1667, 0.2472], ["H", 0.3333, 0.5, 0.2472], ["H", 0.5, 0.8333, 0.2472], ["H", 0.5, 0.3333, 0.2472], ["H", 0.6667, 0.6667, 0.2472], ["H", 0.8333, 0.0, 0.2472], ["H", 0.6667, 0.1667, 0.2472], ["H", 0.8333, 0.5, 0.2472], ["H", 0.0, 0.8333, 0.2472], ["H", 0.0, 0.3333, 0.2472], ["O", 0.8262, 0.1711, 0.9641], ["O", 0.5143, 0.6749, 0.6555], ["O", 0.4912, 0.486, 0.9678], ["O", 0.734, 0.2869, 0.7469], ["O", 0.757, 0.597, 0.7395], ["O", 0.1566, 0.2253, 0.7457], ["O", 0.3151, 0.6459, 0.9659], ["Nb", 0.2172, 0.4444, 0.742], ["In", 0.8362, 0.8711, 0.9412], ["O", 0.6547, 0.307, 0.6091], ["Nb", 0.1366, 0.9173, 0.8198], ["O", 0.9462, 0.4103, 0.8023], ["Nb", 0.6663, 0.6448, 0.6346], ["O", 0.0088, 0.9906, 0.9666], ["O", 0.6134, 0.4802, 0.8608], ["O", 0.9192, 0.0657, 0.9205], ["O", 0.2824, 0.4623, 0.7053], ["O", 0.1284, 0.5022, 0.6573], ["O", 0.2437, 0.6081, 0.8121], ["O", 0.8159, 0.6611, 0.6096], ["O", 0.8938, 0.6857, 0.8664], ["Nb", 0.9882, 0.9967, 0.6534], ["O", 0.5308, 0.9289, 0.8531], ["Nb", 0.963, 0.0412, 0.7319], ["O", 0.3485, 0.1841, 0.9667], ["O", 0.155, 0.6468, 0.9168], ["O", 0.5764, 0.6622, 0.7103], ["O", 0.4355, 0.9919, 0.9095], ["Nb", 0.5023, 0.8322, 0.6391], ["O", 0.174, 0.0056, 0.6567], ["Nb", 0.7181, 0.7464, 0.7393], ["O", 0.0725, 0.9748, 0.8466], ["O", 0.3492, 0.8227, 0.6573], ["O", 0.3214, 0.644, 0.7545], ["O", 0.5709, 0.1827, 0.8519], ["O", 0.1473, 0.3349, 0.6094], ["O", 0.185, 0.7951, 0.8511], ["Nb", 0.3827, 0.3589, 0.9387], ["O", 0.649, 0.8111, 0.6099], ["Nb", 0.848, 0.2667, 0.7723], ["Nb", 0.8547, 0.1896, 0.9237], ["O", 0.1578, 0.8322, 0.6099], ["O", 0.4176, 0.2104, 0.7636], ["O", 0.0235, 0.7153, 0.8069], ["O", 0.3495, 0.2863, 0.8178], ["O", 0.867, 0.5507, 0.913], ["O", 0.0199, 0.3634, 0.919], ["O", 0.6055, 0.7176, 0.7703], ["O", 0.6381, 0.45, 0.7956], ["O", 0.5192, 0.5099, 0.6093], ["O", 0.5225, 0.0005, 0.6094], ["Nb", 0.5308, 0.4512, 0.8248], ["O", 0.3485, 0.0163, 0.814], ["O", 0.8563, 0.6772, 0.9649], ["O", 0.032, 0.4017, 0.748], ["Nb", 0.3469, 0.1714, 0.6472], ["O", 0.7691, 0.11, 0.8857], ["In", 0.1658, 0.6817, 0.6338], ["Nb", 0.5822, 0.0747, 0.8817], ["O", 0.4948, 0.3773, 0.7141], ["O", 0.4803, 0.0016, 0.9663], ["O", 0.824, 0.8199, 0.6561], ["O", 0.8334, 0.3156, 0.6549], ["O", 0.3402, 0.3244, 0.6619], ["O", 0.3144, 0.4696, 0.9174], ["O", 0.7427, 0.7464, 0.9058], ["Nb", 0.4684, 0.4892, 0.6898], ["O", 0.1575, 0.8206, 0.9676], ["O", 0.4866, 0.8639, 0.7975], ["O", 0.0616, 0.8215, 0.9137], ["O", 0.0223, 0.5204, 0.8605], ["O", 0.8898, 0.126, 0.7636], ["Nb", 0.016, 0.3412, 0.6367], ["O", 0.3783, 0.2044, 0.9181], ["O", 0.5116, 0.1689, 0.6588], ["O", 0.6327, 0.3002, 0.9653], ["Nb", 0.4229, 0.6742, 0.7891], ["O", 0.8344, 0.1901, 0.6093], ["Nb", 0.6717, 0.1812, 0.6367], ["Nb", 0.0564, 0.6994, 0.8802], ["O", 0.6307, 0.5171, 0.6635], ["O", 0.3448, 0.6915, 0.6094], ["Nb", 0.7199, 0.5746, 0.8951], ["O", 0.3268, 0.4339, 0.7752], ["Nb", 0.0651, 0.5766, 0.8227], ["O", 0.6548, 0.0068, 0.6538], ["O", 0.1908, 0.3488, 0.964], ["O", 0.6895, 0.1564, 0.7996], ["Nb", 0.0182, 0.6896, 0.9427], ["O", 0.9889, 0.1733, 0.6555], ["O", 0.0202, 0.5189, 0.9645], ["O", 0.1277, 0.0368, 0.7896], ["O", 0.6696, 0.2159, 0.9177], ["In", 0.6162, 0.3894, 0.7511], ["Nb", 0.2738, 0.2237, 0.7796], ["Nb", 0.4937, 0.1409, 0.94], ["O", 0.7667, 0.9389, 0.7228], ["Nb", 0.1924, 0.5149, 0.9377], ["O", 0.0207, 0.0337, 0.6956], ["Nb", 0.5269, 0.0339, 0.8209], ["O", 0.495, 0.6021, 0.8199], ["O", 0.9356, 0.875, 0.748], ["O", 0.0067, 0.496, 0.6093], ["O", 0.3374, 0.1762, 0.6087], ["O", 0.9982, 0.0028, 0.6123], ["O", 0.6626, 0.8315, 0.9652], ["O", 0.5642, 0.4619, 0.9189]]}, "definitions": "The barrier for holes is the channel's valence edge less the insulator's, and that for electrons is the insulator's conduction edge less the channel's. By our own rule, the glass's valence edge passes over one filled level for every 20 anions, which in oxides usually puts it 0.2 to 0.7 eV under the highest, and with nitrogen can put it further. Its conduction edge passes over up to as many empty levels that are spread over fewer than ten atoms.", "run_times": ["r²SCAN and HSE06 on the channel's crystal (8 atoms): 8 s on 16 vCPUs (Intel Xeon).", "melt, quench and vibrations of the glass with PET-MAD, 6 runs (102 atoms): 1,873 to 2,025 s each on 4 vCPUs (AMD EPYC).", "r²SCAN relaxation of the glass in the DFT code, 6 runs (102 atoms): 203 to 1,631 s each on 16 vCPUs (Intel Xeon).", "levels of the glass in the DFT code, once with HSE06 and twice with dielectric-dependent PBE0, 6 runs (102 atoms): 338 to 811 s each on 16 vCPUs (AMD EPYC, Intel Xeon).", "melt and quench of the insulator on the channel with PET-MAD, 10 runs (275 atoms): 1,117 to 1,747 s each on 16 vCPUs (AMD EPYC, Intel Xeon).", "r²SCAN relaxation of the stack in the DFT code, 10 runs (371 atoms): 229 to 821 s each on 16 vCPUs (AMD EPYC, Intel Xeon)."]}